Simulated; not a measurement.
{"formula": "ZrCoPdIn", "space_group": "F-43m", "property": "orbital make-up of the electronic states", "method": {"name": "r²SCAN, with Löwdin's projections of the states", "program": "our DFT code", "known_error": "In our tests on 61 crystals, our DFT code and VASP agreed within 0.05 eV on a centre and 1 point on a share nine times in ten, but another choice of orbitals often changes a share by 10 to 60% of itself, and typically moves a centre by 0.1 eV, or by 0.3 for an early metal's d and 0.7 for a metal's p."}, "notes": ["Our DFT code projects the states on free atoms' orbitals, made orthogonal by Löwdin's method, and our own script averages over energy, so counts and shares are approximate.", "A shell's centre is the mean energy of the middle 80% of its filled states, over all its element's atoms, and its marks are the means around their 10% and 90% points. Its count includes its share of the bonds, so a formally empty shell has one too.", "Energies are from the Fermi level, and states are counted down to −12 eV, or −17 for Zr 4d, In 5s and In 5p. A shell may have gaps between its marks, so its centre is a mean and needn't be a level. Weight in a distant band can pull a mark far out, and the centre too.", "Densities of states are of both spins, and are converged to about 5%, except beside narrow peaks and in dips. Those at the Fermi level are averaged over about 0.1 eV, so beside a steep edge they take in its tail.", "The rest of the states lies in shells that aren't named, such as most elements' outer s, or in no orbital, as between the atoms. Most metals' empty p shells aren't projected on, so their neighbours' counts and shares take in part of that weight.", "These states are calculated without spin–orbit coupling, which would split In 5p.", "The remaining notes are on the crystal's structure and ground state.", "r²SCAN puts the magnetic metals Cr, Fe and Co too low in energy beside many of their compounds, so one that has been made can seem unstable, most of all where that element is among its competing phases.", "r²SCAN can give a metal moments that are too large, or that the real one lacks, and can choose the wrong order."], "caution": "The crystal's structure or ground state is in some doubt; see the notes after the results.", "values": {"filled_shells": {"Zr 4d": {"electrons_per_atom": 3.1, "centre_eV": -2.51, "lower_mark_eV": -5.5, "upper_mark_eV": -0.5}, "Co 3d": {"electrons_per_atom": 7.7, "centre_eV": -2.41, "lower_mark_eV": -4.0, "upper_mark_eV": -1.2}, "Pd 4d": {"electrons_per_atom": 9.2, "centre_eV": -3.8, "lower_mark_eV": -4.9, "upper_mark_eV": -2.3}, "In 5s": {"electrons_per_atom": 1.1, "centre_eV": -6.61, "lower_mark_eV": -8.1, "upper_mark_eV": -2.4}, "In 5p": {"electrons_per_atom": 2.6, "centre_eV": -3.08, "lower_mark_eV": -5.5, "upper_mark_eV": -0.8}}, "states_at_the_fermi_level_per_eV_per_atom": 0.34, "mean_states_per_eV_per_atom_in_ranges_from_the_fermi_level": {"−1.5 to 0 eV": 0.65, "−0.3 to 0 eV": 0.43, "0 to 0.3 eV": 0.3, "0 to 1.5 eV": 0.49}, "shares_at_the_fermi_level_percent": {"Zr 4d": 41, "Co 3d": 17, "In 5p": 17, "Pd 4d": 14, "In 5s": 1, "the rest": 10}, "states_at_the_fermi_level_per_eV_per_atom_of_its_element": {"Zr 4d": 0.56, "Co 3d": 0.24, "Pd 4d": 0.19, "In 5s": 0.014, "In 5p": 0.24}}, "structure": {"cell": {"a": 6.471}, "sites": [["Zr", "4a", 0, 0, 0], ["Co", "4c", 0.25, 0.25, 0.25], ["Pd", "4d", 0.75, 0.75, 0.75], ["In", "4b", 0.5, 0.5, 0.5]], "relaxed_in": "r²SCAN", "starting_structure": "a calculated one from the Open Quantum Materials Database"}, "ground_state": {"method": "r²SCAN", "program": "our DFT code", "energy_above_hull_meV_per_atom": 5, "magnetic_order": "antiferromagnetic"}, "notes_on_the_results": {"notes": ["Within 1.5 eV of the Fermi level the density of states, per eV and atom and averaged over about 0.1 eV, is highest (1.17) at −1.45 eV. Within 1.5 eV of the Fermi level it is lowest (0.28) at +0.35 eV.", "The remaining notes are on the crystal's structure and ground state.", "In its magnetic order, a distortion strains the crystal by up to 0.2%, which is averaged out in the structure that is given."]}, "run_times": {"this_property": ["Our DFT code, r²SCAN single point with density of states (8 atoms, 384 k-points, 2,250-point k-mesh for the density of states, spin-polarised): 40 s on 16 vCPUs (AMD EPYC)."]}}